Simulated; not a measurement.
{"material": "amorphous SiO₂/largely crystalline HfO₂ with an oxide layer of 75% U and 25% Te", "family": "dipole layers between amorphous silica and largely crystalline hafnia", "design": {"dopant": "Te", "codopant": "U", "share": 75}, "added_cations_1e14_per_cm2": {"Te": 1.81, "U": 5.44}, "method": "Learned potentials made this structure. NEP89 quenched the two films, and PET-MAD relaxed them, and then, with every mass set to 25 u, melted the middle of the stack at 5000 K, held it at 3200 K for 4.5 ps, cooled it to 1400 K in 9 ps and then to 100 K, and relaxed it. r²SCAN at 500 eV (PAW, Γ point, dipole correction) then relaxed it for up to 12 steps, towards 0.12 eV/Å. Atoms tagged 0 stayed where the potentials put them, and those tagged 2 moved as one body. The undoped stacks' and crystalline oxides' values were calculated beforehand in the DFT code, with the same PAW files. A threshold shift is the vacuum step of a blank, which is the same stack with a layer of HfO₂, less this stack's.", "check_against_measurements": "This method missed its check: for six elements, differences between mean shifts were 0.32 V off, where 0.25 was allowed and predicting no change gives 0.44. That supports a large change's direction, and not its size. The other quantities are unchecked. No measured shift was compared for Te. No measured shift was compared for U.", "limits": "There is no silicon channel, gate metal or fixed charge, and the layer was put at the interface by hand. The potentials have no explicit long-range electrostatics. PET-MAD's energies favour large dipoles more than r²SCAN's do, so it probably exaggerates differences between layers. The slab's free faces can set its gap. The melt's height is fixed by an assumed volume for each oxide, which the added thickness mostly repeats.", "note": "This is one small glass. Its step scatters from glass to glass by 0.6 to 1.2 V, depending on the layer, so only the mean of many is a prediction. A state's shares are as the DFT code divides it among the atoms, and another division would give other shares.", "zero_of_the_shifts": "The blank only adds HfO₂ to HfO₂, which should shift nothing, yet its vacuum step lies 0.26 ± 0.05 V from that of the stack with no layer, for an unknown cause. So the zero of these shifts is unsure by about that much, and those from the blank were mostly more negative than the measured ones.", "threshold_shift_of_all_cells_V": {"mean": -0.305, "standard_error": 0.071, "cells": 121, "mean_from_the_stack_with_no_layer": -0.029}, "r2SCAN": {"vacuum_step_hafnia_less_silica_eV": 1.243, "slab_gap_eV": 1.312, "highest_filled_state_shares": {"O": 0.95, "Si": 0.0, "Hf": 0.05, "U": 0.0, "Te": 0.0}, "lowest_empty_state_shares": {"O": 0.11, "Si": 0.0, "Hf": 0.0, "U": 0.88, "Te": 0.0}, "threshold_shift_V": -2.04, "largest_force_left_eV_per_angstrom": 0.261, "dopants": {"Te": {"effective_coordination_number": 3.03, "oxygen_bond_angstrom": 1.898, "share_of_its_oxygens_on_Si": 0.17, "share_of_its_oxygens_on_Hf": 0.5}, "U": {"effective_coordination_number": 5.25, "oxygen_bond_angstrom": 2.066, "share_of_its_oxygens_on_Si": 0.13, "share_of_its_oxygens_on_Hf": 0.63}}, "Si_O_Si_bridges": 43, "oxygens_on_one_Si": 9, "O_O_bonds": 0}, "structure_from_the_learned_potentials": {"cell_angstrom": [10.5, 10.5, 30.0], "elements": "O Si O O Si O O O Si O O O Si Si O O Si O O Si Si Si O O O O O O O Si Si O O Si O Si Si O Si O O O O O O O Si O O Si O Si O Si O Si O O O Si O O O Si O O Si Si O O O O O O Hf O O Hf O Hf O Hf O O Hf O O O O O O Hf O O Hf Hf O O Hf O Hf O O O O O O Hf Hf Hf O Hf O Hf Hf O Hf O O O O Hf O O O Hf Hf O O Hf O O O Hf O O Hf O O O Hf O O O O U O O U O U O O O Te O Te O O U O O O O O U O O O O U O O O", "tags": "111010011110011110000000011011011100110100001000111110100110100100001011222122221211212122112121111122112111112221121122112212211222121112221221111111111111111111111111111111", "positions_angstrom": [[1.773, 2.192, 19.571], [9.052, 1.368, 13.715], [6.02, 6.224, 8.895], [5.727, 4.44, 7.123], [2.926, 7.923, 10.874], [9.86, 3.636, 5.723], [4.069, 10.345, 7.462], [8.474, 7.925, 12.381], [0.861, 1.973, 11.59], [6.849, 3.843, 9.471], [2.821, 6.842, 12.032], [3.89, 1.062, 5.119], [5.192, 7.603, 5.907], [6.156, 0.788, 10.731], [0.616, 5.158, 9.67], [3.23, 5.707, 8.892], [1.667, 6.189, 9.046], [2.062, 2.992, 5.472], [9.553, 6.292, 5.881], [6.739, 4.906, 8.28], [4.602, 10.347, 5.916], [10.162, 10.208, 6.349], [0.714, 2.523, 7.659], [4.682, 3.587, 5.035], [3.867, 2.398, 7.378], [9.203, 9.398, 10.423], [2.26, 1.321, 12.088], [0.279, 1.008, 5.552], [8.867, 2.208, 8.911], [8.885, 9.016, 8.94], [3.622, 2.554, 5.758], [1.693, 7.628, 9.808], [6.823, 9.831, 11.088], [8.218, 9.428, 11.86], [6.201, 0.14, 6.084], [4.479, 6.776, 8.751], [2.171, 4.963, 17.583], [0.531, 1.373, 10.092], [4.22, 1.172, 8.404], [3.144, 1.03, 9.602], [7.399, 4.626, 5.147], [4.439, 8.884, 5.209], [8.222, 4.952, 7.594], [5.248, 6.187, 5.113], [5.672, 1.071, 9.17], [1.017, 6.368, 7.589], [5.783, 4.693, 5.53], [9.318, 7.638, 8.217], [8.11, 8.051, 18.66], [0.034, 4.671, 11.098], [2.887, 9.464, 11.34], [3.287, 0.505, 11.147], [10.429, 2.871, 21.112], [8.778, 4.847, 6.048], [7.314, 1.885, 11.039], [7.301, 9.563, 6.587], [8.658, 9.953, 5.808], [4.799, 0.864, 11.623], [8.449, 10.467, 13.049], [10.303, 7.266, 6.973], [6.557, 5.312, 14.814], [10.142, 0.188, 7.903], [4.367, 7.405, 7.278], [8.055, 2.987, 10.109], [7.586, 9.566, 8.189], [0.325, 8.695, 6.319], [10.347, 1.604, 8.67], [0.586, 2.57, 6.044], [3.332, 6.452, 14.79], [6.732, 8.081, 6.184], [10.099, 1.729, 12.501], [4.291, 7.826, 9.958], [8.746, 9.51, 22.951], [5.247, 6.787, 23.15], [1.748, 8.261, 24.536], [6.924, 8.115, 20.967], [3.489, 1.866, 24.959], [10.494, 0.425, 23.429], [5.24, 4.258, 22.953], [10.494, 5.674, 23.436], [4.369, 0.401, 15.195], [5.249, 8.26, 24.54], [8.513, 7.935, 15.169], [5.397, 8.099, 16.049], [6.995, 0.423, 23.437], [5.187, 5.373, 19.445], [6.993, 1.863, 24.965], [7.035, 5.415, 21.252], [10.497, 9.556, 24.903], [1.745, 6.787, 23.148], [3.45, 5.353, 21.343], [5.255, 3.992, 20.884], [1.743, 1.537, 23.144], [8.576, 0.243, 19.093], [8.741, 3.01, 24.54], [4.799, 6.1, 16.026], [3.682, 7.97, 21.141], [0.599, 5.406, 17.399], [1.98, 5.829, 13.547], [3.571, 2.855, 21.189], [1.741, 3.009, 24.537], [7.0, 9.557, 24.913], [7.014, 2.878, 20.96], [8.846, 4.148, 16.263], [3.496, 7.117, 24.959], [9.91, 7.95, 20.667], [1.638, 7.411, 19.331], [6.998, 1.653, 19.271], [10.367, 1.462, 19.539], [6.798, 6.617, 19.459], [10.493, 1.862, 24.961], [3.495, 5.674, 23.434], [8.746, 6.787, 23.149], [3.554, 6.641, 19.724], [1.778, 3.801, 20.93], [8.744, 1.54, 23.147], [8.75, 4.058, 20.82], [5.196, 2.665, 19.268], [3.499, 9.559, 24.911], [10.498, 7.114, 24.964], [5.349, 0.083, 19.183], [7.377, 8.104, 16.757], [5.252, 9.508, 22.954], [5.245, 1.536, 23.151], [6.643, 6.285, 17.336], [8.748, 8.261, 24.537], [6.994, 5.672, 23.438], [0.084, 5.379, 21.066], [0.485, 4.329, 14.479], [3.494, 0.423, 23.434], [6.984, 4.305, 24.914], [1.751, 9.508, 22.95], [0.494, 7.21, 14.247], [5.241, 3.011, 24.539], [7.027, 0.216, 21.209], [10.148, 0.217, 21.191], [5.095, 9.248, 20.811], [8.735, 4.26, 22.956], [6.998, 7.113, 24.965], [1.741, 4.258, 22.954], [3.647, 1.433, 19.653], [10.486, 4.305, 24.91], [3.49, 4.308, 24.911], [8.756, 2.756, 19.232], [6.7, 10.022, 16.932], [8.578, 9.401, 20.702], [10.436, 8.06, 17.432], [3.583, 0.997, 17.583], [10.436, 6.608, 19.115], [0.064, 2.095, 17.448], [4.68, 9.958, 16.974], [9.914, 1.187, 15.052], [8.699, 5.519, 19.241], [2.186, 4.827, 19.221], [0.946, 9.601, 16.994], [0.915, 10.304, 18.715], [9.224, 6.757, 13.832], [2.3, 3.706, 16.614], [4.888, 4.043, 16.246], [0.175, 3.118, 15.894], [3.005, 4.019, 13.684], [1.914, 1.796, 15.001], [3.353, 6.092, 17.49], [2.76, 8.983, 17.063], [5.133, 7.933, 19.054], [3.655, 2.422, 14.733], [8.038, 2.559, 14.073], [6.949, 2.286, 17.146], [0.094, 5.821, 12.184], [9.071, 3.978, 10.874], [6.918, 3.658, 15.756], [5.413, 2.649, 14.197], [1.129, 3.548, 11.505], [3.707, 0.216, 21.228]]}, "structure_after_r2SCAN": {"cell_angstrom": [10.5, 10.5, 30.0], "elements": "O Si O O Si O O O Si O O O Si Si O O Si O O Si Si Si O O O O O O O Si Si O O Si O Si Si O Si O O O O O O O Si O O Si O Si O Si O Si O O O Si O O O Si O O Si Si O O O O O O Hf O O Hf O Hf O Hf O O Hf O O O O O O Hf O O Hf Hf O O Hf O Hf O O O O O O Hf Hf Hf O Hf O Hf Hf O Hf O O O O Hf O O O Hf Hf O O Hf O O O Hf O O Hf O O O Hf O O O O U O O U O U O O O Te O Te O O U O O O O O U O O O O U O O O", "tags": "111010011110011110000000011011011100110100001000111110100110100100001011222122221211212122112121111122112111112221121122112212211222121112221221111111111111111111111111111111", "positions_angstrom": [[1.431, 2.634, 19.37], [8.855, 1.438, 13.578], [6.029, 6.232, 8.877], [5.727, 4.44, 7.123], [2.905, 7.91, 10.863], [9.86, 3.636, 5.723], [4.069, 10.345, 7.462], [8.388, 7.92, 12.28], [0.843, 1.984, 11.627], [6.838, 3.829, 9.452], [2.777, 6.782, 11.97], [3.89, 1.062, 5.119], [5.192, 7.603, 5.907], [6.142, 0.762, 10.676], [0.686, 5.068, 9.638], [3.246, 5.694, 8.863], [1.683, 6.162, 9.039], [2.062, 2.992, 5.472], [9.553, 6.292, 5.881], [6.739, 4.906, 8.28], [4.602, 10.347, 5.916], [10.162, 10.208, 6.349], [0.714, 2.523, 7.659], [4.682, 3.587, 5.035], [3.867, 2.398, 7.378], [9.205, 9.443, 10.402], [2.232, 1.307, 12.064], [0.279, 1.008, 5.552], [8.844, 2.185, 8.836], [8.894, 9.029, 8.929], [3.622, 2.554, 5.758], [1.691, 7.614, 9.773], [6.782, 9.784, 10.967], [8.155, 9.424, 11.791], [6.201, 0.14, 6.084], [4.479, 6.776, 8.751], [1.755, 5.384, 17.46], [0.504, 1.426, 10.101], [4.22, 1.172, 8.404], [3.143, 1.017, 9.595], [7.399, 4.626, 5.147], [4.439, 8.884, 5.209], [8.222, 4.952, 7.594], [5.248, 6.187, 5.113], [5.681, 1.087, 9.12], [1.017, 6.368, 7.589], [5.783, 4.693, 5.53], [9.318, 7.638, 8.217], [7.857, 8.363, 18.543], [0.019, 4.671, 11.064], [2.87, 9.451, 11.325], [3.276, 0.497, 11.155], [10.103, 3.251, 20.987], [8.778, 4.847, 6.048], [7.328, 1.831, 10.969], [7.301, 9.563, 6.587], [8.658, 9.953, 5.808], [4.804, 0.838, 11.578], [8.324, 10.492, 12.96], [10.303, 7.266, 6.973], [6.099, 5.45, 14.673], [10.142, 0.188, 7.903], [4.367, 7.405, 7.278], [8.05, 2.954, 10.057], [7.586, 9.566, 8.189], [0.325, 8.695, 6.319], [10.347, 1.604, 8.67], [0.586, 2.57, 6.044], [3.123, 6.656, 14.712], [6.732, 8.081, 6.184], [10.086, 1.676, 12.524], [4.282, 7.818, 9.955], [8.392, 9.928, 22.797], [4.892, 7.205, 22.996], [1.393, 8.68, 24.382], [6.56, 8.511, 20.799], [3.134, 2.284, 24.806], [10.139, 0.843, 23.276], [4.885, 4.676, 22.8], [10.139, 6.092, 23.283], [3.997, 0.363, 15.191], [4.894, 8.679, 24.386], [8.293, 7.974, 15.0], [5.187, 8.287, 15.899], [6.64, 0.841, 23.283], [4.83, 5.772, 19.302], [6.638, 2.281, 24.811], [6.695, 5.816, 21.091], [10.142, 9.975, 24.749], [1.39, 7.205, 22.994], [3.078, 5.752, 21.164], [4.915, 4.378, 20.741], [1.389, 1.956, 22.99], [8.254, 0.601, 18.958], [8.386, 3.428, 24.387], [4.63, 6.291, 15.936], [3.337, 8.364, 20.944], [0.215, 5.822, 17.177], [1.858, 5.868, 13.526], [3.22, 3.246, 21.0], [1.387, 3.427, 24.383], [6.645, 9.975, 24.759], [6.675, 3.281, 20.82], [8.443, 4.378, 15.932], [3.142, 7.535, 24.806], [9.566, 8.327, 20.558], [1.255, 7.824, 19.185], [6.679, 2.05, 19.11], [10.048, 1.848, 19.422], [6.467, 6.983, 19.329], [10.139, 2.28, 24.807], [3.14, 6.092, 23.281], [8.391, 7.206, 22.995], [3.188, 7.033, 19.549], [1.434, 4.205, 20.797], [8.389, 1.958, 22.994], [8.41, 4.44, 20.698], [4.874, 3.047, 19.13], [3.144, 9.978, 24.757], [10.143, 7.533, 24.81], [4.96, 0.441, 18.97], [7.191, 8.341, 16.596], [4.897, 9.926, 22.801], [4.89, 1.954, 22.997], [6.402, 6.594, 17.238], [8.393, 8.679, 24.384], [6.639, 6.091, 23.284], [-0.286, 5.782, 20.926], [0.214, 4.45, 14.31], [3.139, 0.842, 23.28], [6.63, 4.724, 24.76], [1.396, 9.926, 22.796], [0.321, 7.265, 14.152], [4.886, 3.429, 24.385], [6.66, 0.609, 21.019], [9.819, 0.579, 21.027], [4.731, 9.654, 20.659], [8.381, 4.678, 22.802], [6.644, 7.531, 24.811], [1.387, 4.676, 22.8], [3.297, 1.848, 19.454], [10.132, 4.723, 24.757], [3.135, 4.726, 24.758], [8.434, 3.129, 19.118], [6.449, 10.227, 16.779], [8.226, 9.788, 20.564], [10.084, 8.478, 17.283], [3.38, 1.559, 17.288], [10.073, 6.998, 19.001], [-0.366, 2.4, 17.332], [4.437, 10.086, 16.891], [9.458, 1.353, 15.057], [8.374, 5.873, 19.101], [1.693, 5.305, 19.094], [0.686, 9.946, 16.878], [0.621, 10.712, 18.557], [9.071, 6.771, 13.757], [1.894, 4.009, 16.64], [4.601, 4.191, 16.304], [-0.181, 3.316, 15.752], [2.845, 4.073, 13.951], [1.52, 2.014, 15.075], [3.032, 6.377, 17.338], [2.47, 9.294, 17.153], [4.802, 8.332, 18.831], [3.322, 2.718, 15.386], [7.827, 2.673, 13.67], [6.672, 2.506, 17.039], [-0.006, 5.899, 12.05], [9.085, 3.931, 10.798], [6.651, 3.63, 15.38], [5.189, 2.565, 14.459], [1.086, 3.57, 11.599], [3.37, 0.634, 21.033]]}, "run_times": ["melt and quench of 2 cells with the learned potential PET-MAD, 64 runs (174 atoms): 2,227 to 6,177 s each on 4 vCPUs (AMD EPYC, Intel Xeon).", "r²SCAN relaxation, 127 runs (174 atoms): 573 to 6,241 s each on 16 vCPUs (AMD EPYC, Intel Xeon).", "HSE06 single point, 4 runs (174 atoms): 844 to 1,177 s each on 16 vCPUs (AMD EPYC)."]}